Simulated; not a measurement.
{"formula": "Sc8P3Se4S", "space_group": "R-3m", "property": "orbital make-up of the electronic states", "method": {"name": "r²SCAN, with Löwdin's projections of the states", "program": "our DFT code", "known_error": "In our tests on 61 crystals, our DFT code and VASP agreed within 0.05 eV on a centre and 1 point on a share nine times in ten, but another choice of orbitals often changes a share by 10 to 60% of itself, and typically moves a centre by 0.1 eV, or by 0.3 for an early metal's d and 0.7 for a metal's p."}, "notes": ["Our DFT code projects the states on free atoms' orbitals, made orthogonal by Löwdin's method, and our own script averages over energy, so counts and shares are approximate.", "A shell's centre is the mean energy of the middle 80% of its filled states, over all its element's atoms, and its marks are the means around their 10% and 90% points. Its count includes its share of the bonds, so a formally empty shell has one too.", "Energies are from the Fermi level, and states are counted down to −17 eV. A shell may have gaps between its marks, so its centre is a mean and needn't be a level. Weight in a distant band can pull a mark far out, and the centre too.", "Densities of states are of both spins, and are converged to about 5%, except beside narrow peaks and in dips. Those at the Fermi level are averaged over about 0.1 eV, so beside a steep edge they take in its tail.", "The rest of the states lies in shells that aren't named, such as most elements' outer s, or in no orbital, as between the atoms. Most metals' empty p shells aren't projected on, so their neighbours' counts and shares take in part of that weight.", "The d shell of Sc is wide enough to take in part of the neighbours' states, so its weight in the filled states and at the Fermi level can be too high.", "These states are calculated without spin–orbit coupling, which would split Se 4p."], "structure": {"cell": {"a": 7.562, "c": 18.878}, "sites": [["Sc", "6c", 0, 0, 0.2417], ["Sc", "18h", 0.1641, 0.8359, 0.0917], ["P", "9d", 0.5, 0, 0.5], ["Se", "3a", 0, 0, 0], ["Se", "9e", 0.5, 0, 0], ["S", "3b", 0, 0, 0.5]], "relaxed_in": "r²SCAN", "starting_structure": "a calculated one from the Alexandria database"}, "values": {"filled_shells": {"Sc 3d": {"electrons_per_atom": 1.9, "centre_eV": -3.34, "lower_mark_eV": null, "upper_mark_eV": -0.3}, "P 3p": {"electrons_per_atom": 4.1, "centre_eV": -3.69, "lower_mark_eV": -5.5, "upper_mark_eV": -2.8}, "Se 4p": {"electrons_per_atom": 4.8, "centre_eV": -4.7, "lower_mark_eV": -6.1, "upper_mark_eV": -3.2}, "S 3p": {"electrons_per_atom": 4.8, "centre_eV": -5.51, "lower_mark_eV": -6.4, "upper_mark_eV": -4.1}}, "states_at_the_fermi_level_per_eV_per_atom": 0.39, "mean_states_per_eV_per_atom_in_ranges_from_the_fermi_level": {"−1.5 to 0 eV": 0.21, "−0.3 to 0 eV": 0.39, "0 to 0.3 eV": 0.45, "0 to 1.5 eV": 0.78}, "shares_at_the_fermi_level_percent": {"Sc 3d": 86, "Se 4p": 4, "P 3p": 2, "S 3p": 1, "the rest": 6}, "states_at_the_fermi_level_per_eV_per_atom_of_its_element": {"Sc 3d": 0.67, "P 3p": 0.048, "Se 4p": 0.067, "S 3p": 0.041}}, "ground_state": {"method": "r²SCAN", "program": "our DFT code", "energy_above_hull_meV_per_atom": 11, "magnetic_order": "none"}, "notes_on_the_results": {"notes": ["Part of Sc 3d lies far down, among the s bands, which pull its lower mark down to −8.6 eV, so that isn't given as a value.", "Within 1.5 eV of the Fermi level the density of states, per eV and atom and averaged over about 0.1 eV, is highest (1.54) at the upper end of that range. Within 1.5 eV of the Fermi level it is lowest (0.020) at the lower end of that range."]}, "run_times": {"this_property": ["Our DFT code, r²SCAN single point with density of states (16 atoms, 6×6×6 k-mesh, 11×11×11 k-mesh for the density of states): 27 s on 16 vCPUs (AMD EPYC)."]}}